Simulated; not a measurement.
{"formula": "IrIn8Bi2", "space_group": "P-1", "property": "electric field gradients and quadrupole couplings", "method": {"name": "r²SCAN", "program": "dft", "known_error": "These runs use's own PAW data, which differ from the ground state's."}, "notes": ["Spin–orbit coupling is left out, which can move the gradients at and beside Ir, In and Bi. In our tests it moved some heavy elements' by next to nothing, and Bi's in Bi₂Se₃ by over half."], "caution": "Some of these results are doubtful; see the notes after them.", "values": {"sites": {"Ir": {"Vzz_1e21_V_per_m2": 5.15, "asymmetry": 0.31, "isotope": "191Ir", "quadrupole_coupling_size_MHz": 102, "highest_NQR_line_MHz": 51.6}, "In1": {"Vzz_1e21_V_per_m2": -13.9, "asymmetry": 0.69, "isotope": "115In", "quadrupole_coupling_size_MHz": 259, "highest_NQR_line_MHz": 41.5}, "In2": {"Vzz_1e21_V_per_m2": -18.7, "asymmetry": 0.48, "isotope": "115In", "quadrupole_coupling_size_MHz": 349, "highest_NQR_line_MHz": 57.1}, "In3": {"Vzz_1e21_V_per_m2": -18.2, "asymmetry": 0.13, "isotope": "115In", "quadrupole_coupling_size_MHz": 340, "highest_NQR_line_MHz": 56.6}, "In4": {"Vzz_1e21_V_per_m2": 21.1, "asymmetry": 0.98, "isotope": "115In", "quadrupole_coupling_size_MHz": 394, "highest_NQR_line_MHz": 60.2}, "Bi": {"Vzz_1e21_V_per_m2": 15.1, "asymmetry": 0.33, "Vzz_axis": "towards a neighbouring In", "isotope": "209Bi", "quadrupole_coupling_size_MHz": 154, "highest_NQR_line_MHz": 25.5}}}, "structure": {"cell": {"a": 6.098, "b": 7.271, "c": 7.55, "alpha": 77.49, "beta": 66.84, "gamma": 88.45}, "sites": [["Ir", "1a", 0, 0, 0], ["In", "2i", 0.0567, 0.8625, 0.356], ["In", "2i", 0.183, 0.6546, 0.9889], ["In", "2i", 0.2958, 0.2398, 0.0509], ["In", "2i", 0.4366, 0.0502, 0.6888], ["Bi", "2i", 0.346, 0.4604, 0.3503]], "relaxed_in": "r²SCAN", "starting_structure": "a calculated one from the Alexandria database"}, "ground_state": {"method": "r²SCAN", "program": "dft", "energy_above_hull_meV_per_atom": 70, "magnetic_order": "none"}, "notes_on_the_results": {"notes": ["The gradients are for atoms at rest. Vzz is the tensor's principal value of largest size. A coupling is the size of eQVzz/h, for the isotope's tabulated quadrupole moment Q (Stone, IAEA, INDC(NDS)-0833, 2021, and for Bi arXiv:2503.19488). A site's number counts its element's sites in the structure's order.", "By Löwdin's projections in the DFT code, Bi's p orbital along the axis of Vzz holds 0.99 electrons, and the two across it 1.05 each on average. These counts move charge from anions to cations, so they compare only between sites with like neighbours, and to about 0.03 electron. In our tests an imbalance of under 0.2 electron followed the gradient poorly.", "The gradient at Ir is less sure than the known error says.", "At Ir, In1, In2, In3 and In4, a coarser mesh of k-points may change the gradient by up to a quarter, or by 0.04 × 10²¹ V/m² where it is small.", "Where the asymmetry is near 1, Vzz's sign and axis say little."]}, "run_times": {"this_property": ["r²SCAN single point with electric field gradients (11 atoms, 720 k-points): 62 s on 16 vCPUs (Intel Xeon).", "r²SCAN single point with electric field gradients on a coarser k-mesh as a check (11 atoms, 336 k-points): 98 s on 4 vCPUs (Intel Xeon).", "r²SCAN single point (11 atoms, 336 k-points): 42 s on 16 vCPUs (AMD EPYC).", "Together these used 34 vCPU-minutes."]}}